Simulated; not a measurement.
{"formula": "ScRuGa", "space_group": "P-62m", "property": "relaxed structure and formation energy", "method": {"name": "r²SCAN", "program": "dft", "known_error": "On alloys and other crystals with few anions or none in our tests, it missed measured formation enthalpies by 0.05 eV per atom and volumes by 1.5% on average. Its competing phases and elements may have used any of our builds. Put on one zero, their energies agreed within 0.13 meV per atom in nine of ten, but about one magnetic run in fifty ended in another state."}, "notes": ["A learned potential took the relaxation's first steps, and DFT finished it. No distortion of lower symmetry was looked for, except any that an order of spins or orbitals brings, so the crystal may be unstable against one.", "The hull is built from a list of measured and predicted phases of these elements, in the same method. Most of those were relaxed by a learned potential and then loosely by DFT, which in a few left the potential's cell as it was.", "In our tests the cohesive energies of 22 transition metals missed by 0.4 eV per atom on average, and a compound carries its elements' errors in proportion.", "The states at the Fermi level are averaged over about 0.1 eV.", "A label such as Ga1 counts that element's sites, in the structure's order.", "The formation energy is relative to hcp Sc (ferromagnetic in r²SCAN, unlike the real metal; the moments lower that metal by about 40 meV per Sc atom), hcp Ru and α-Ga."], "structure": {"cell": {"a": 7.125, "c": 3.319}, "sites": [["Sc", "3f", 0.3815, 0, 0], ["Ru", "3g", 0.7339, 0, 0.5], ["Ga", "1a", 0, 0, 0], ["Ga", "2d", "1/3", "2/3", 0.5]], "relaxed_in": "r²SCAN", "before_relaxation": {"source": "a guess, made by putting other elements into another crystal's structure, and relaxing or resizing it with learned potentials", "space_group": "P-62m", "cell": {"a": 7.11, "c": 3.328}, "sites": [["Sc", "3f", 0.3908, 0, 0], ["Ru", "3g", 0.7363, 0, 0.5], ["Ga", "1a", 0, 0, 0], ["Ga", "2d", "1/3", "2/3", 0.5]]}}, "values": {"formation_energy_eV_per_atom": -0.665, "energy_above_hull_meV_per_atom": 0, "cohesive_energy_eV_per_atom": 5.05, "band_gap_eV": 0.0, "states_at_fermi_level_per_eV_per_atom": 0.49, "unenhanced_sommerfeld_coefficient_mJ_per_K2_per_mol_of_atoms": 1.17, "density_g_per_cm3": 7.37, "volume_Å3_per_atom": 16.21, "magnetic_order": "none", "dimensions_of_bonding": 3, "is_polar": false, "nearest_neighbours_Å": {"Ru–Ga": 2.52, "Sc–Ga": 2.72}, "neighbours": {"Sc": "5 Ga (1 at 2.72 and 4 at 2.77 Å), 6 Ru (4 at 2.93 and 2 at 3.01 Å) and 2 Sc at 3.32 Å", "Ru": "4 Ga (2 at 2.52 and 2 at 2.65 Å) and 6 Sc (4 at 2.93 and 2 at 3.01 Å)", "Ga1": "6 Ru at 2.52 Å and 3 Sc at 2.72 Å", "Ga2": "3 Ru at 2.65 Å and 6 Sc at 2.77 Å"}, "shortest_distances_of_other_pairs_Å": {"Ru–Ru": 3.28, "Ga–Ga": 3.32}, "lowest_mixture_of_other_formulas": [{"formula": "Sc6Ru5Ga7", "space_group": "P6_3/mcm", "share_of_atoms": 0.692, "formation_energy_eV_per_atom": -0.683, "structure_is_by_analogy": true}, {"formula": "Sc6Ru5Ga", "space_group": "Immm", "share_of_atoms": 0.154, "formation_energy_eV_per_atom": -0.641, "structure_is_from": "Alexandria"}, {"formula": "ScRu3Ga2", "space_group": "P-3m1", "share_of_atoms": 0.154, "formation_energy_eV_per_atom": -0.488, "structure_is_by_analogy": true}], "energy_above_that_mixture_meV_per_atom": -19}, "notes_on_the_results": {"notes": ["Learned potentials relaxed some other structures of this formula and put them higher, and DFT didn't calculate them, so one may still be lower. The nearest is in space group Imma, and is estimated to lie about 55 meV per atom higher.", "The relaxed crystal is itself among the listed phases, one built by analogy with a form of ScRuSi.", "No lower state came from starting with parallel or opposed spins."]}, "run_times": {"relaxation_and_ground_state": ["The learned potential PET-MAD, first guess at the structure, which DFT may not use (9 atoms): 9 s on 4 vCPUs (AMD EPYC).", "r²SCAN single point, 11 runs: from 13 s (9 atoms, 275 k-points, light settings) to 71 s (18 atoms, 150 k-points, spin-polarised, light settings) on 4 vCPUs (Intel Xeon), summing to 5.2 min.", "r²SCAN single point, 3 runs (18 atoms, spin-polarised, light settings): from 22 s (198 k-points) to 58 s (216 k-points) on 16 vCPUs, summing to 2.0 min.", "r²SCAN relaxation (9 atoms, 297 k-points, 6 steps): 37 s on 4 vCPUs (Intel Xeon).", "r²SCAN single point with band energies (9 atoms, 432 k-points, bands at 144 k-points): 15 s on 16 vCPUs (Intel Xeon).", "Together these used 60 vCPU-minutes."]}}